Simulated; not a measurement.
{"formula": "Sr2TbAlSe5", "space_group": "Cmc2_1", "property": "point defect", "of": {"defect": "Si on Al's site"}, "method": {"name": "r²SCAN+rVV10 supercell at one k-point, searched from several starting structures in PBEsol, corrected for its size, and set against HSE06's band edges", "program": "VASP 6.6.1, with our DFT code for the band edges and the permittivity, and pydefect 0.10.1 for the correction"}, "notes": ["Charges from +1 to −1 were calculated, in a supercell of 54 atoms whose images lie 11.0 Å apart. There, at one mean-value k-point, away from Γ, VASP relaxed eleven defect structures with PBEsol, and then, with r²SCAN+rVV10, the best at each charge that the defect held. A relaxation stops, often at its first step in the second functional, once it is predicted to gain under 4 meV more in the first or 8 meV in the second, and that gain is counted. One that runs out of steps may have up to 50 meV left. The size correction (after Kumagai and Oba) uses a static permittivity of 12.5 to 13.1 by axis.", "The remaining notes are on the crystal's structure and ground state.", "Tb is calculated as trivalent, with its 4f electrons held in the core, so their moment and levels are left out. Its PAW file is pslibrary's, regenerated with an added f projector that was set by agreement with VASP.", "The gap in r²SCAN+rVV10 is usually too narrow, but the 4f levels that are left out, above all Pr's and Tb's, can really lie inside a wide gap, and make the real one narrower still."], "caution": "Some of these results are doubtful; see the notes after them.", "values": {"host_band_gap_eV": 2.46, "stable_charges": null, "transition_levels": [{"charges": "+1/0", "above_valence_band_eV": null, "below_conduction_band_eV": null}, {"charges": "0/-1", "above_valence_band_eV": null, "below_conduction_band_eV": null}], "formation_energy_with_fermi_level_at_valence_band_top_eV": {"+1": -0.88, "0": null, "-1": 3.01}, "formation_energy_with_fermi_level_in_mid_gap_eV": null, "growth_for_these_energies": {"favours_the_defect": "most", "chemical_potentials_from_elements_at_0_K_eV": {"Si": 0.0, "Al": -1.42}, "in_equilibrium_with": ["the phases into which the crystal would decompose, in its place", "elemental Si", "solid SrSe from the Materials Project", "solid SrAl₂Se₄ from the Materials Project", "solid Sr₂SiSe₄ from our own calculations"]}, "unpaired_electrons": {"+1": 0, "0": 1, "-1": 0}}, "structure": {"cell": {"a": 4.088, "b": 18.367, "c": 12.823}, "sites": [["Sr", "4a", 0, 0.1168, 0], ["Sr", "4a", 0, 0.1248, 0.3561], ["Tb", "4a", 0, 0.2064, 0.655], ["Al", "4a", 0, 0.4425, 0.2549], ["Se", "4a", 0, 0.0423, 0.6505], ["Se", "4a", 0, 0.2941, 0.0053], ["Se", "4a", 0, 0.3166, 0.3137], ["Se", "4a", 0, 0.356, 0.6761], ["Se", "4a", 0, 0.4975, 0.9148]], "relaxed_in": "r²SCAN+rVV10", "starting_structure": "a calculated one from the Alexandria database"}, "ground_state": {"method": "r²SCAN+rVV10", "program": "our DFT code", "energy_above_hull_meV_per_atom": 8, "magnetic_order_without_4f_moments": "none"}, "notes_on_the_results": {"notes": ["Aligned by the mean electrostatic potential, HSE06's valence-band top lies 0.30 eV below r²SCAN+rVV10's, and its conduction-band bottom 0.13 eV above r²SCAN+rVV10's, whose gap is 2.03 eV with the supercell's settings. The 4f electrons of Tb are held in the core, so any band edge, level or trapping that they would bring is left out. Unless it is said below, a deep level stays put while those edges move, so its depth changes by that edge's shift.", "The charges' crossing (+1/−1) lies 1.95 eV above the valence-band top.", "At a charge of +1, it has 4 Se at 2.23 to 2.36 Å, where Al had 4 Se at 2.33 to 2.46 Å. At a charge of −1, it has 4 Se at 2.40 to 2.60 Å, where Al had 4 Se at 2.33 to 2.46 Å, and lies 0.4 Å off the site. At a charge of 0 the defect has the localised electron. 29% of its orbital is on one Si, with 38% in all on three Se nearby. The Si's 4 bonds to Se, of 2.23 to 2.36 Å, lengthen by between 0.06 and 0.12 Å.", "These energies put the crystal 8 meV per atom above its competing phases of other formulas, which is within the functional's error, so it is taken as level with them, which narrows the chemical potentials' range or fixes them.", "The following capture's numbers are only for information, and aren't settled, since the energy of one of its two charges isn't. At a charge of 0 the defect can capture a hole from the valence-band top, which frees 1.52 eV. The atoms then move, by 4.3 amu^½ Å in mass-weighted distance, and give 0.65 eV to phonons, so the emission peaks at 0.87 eV. Of that relaxation, 0.15 eV is the correction for the cell's size, mostly for the ions' polarisation beyond it. The motion and its forces are only those within the cell. By the forces that set off that motion, the phonons' mean energy is 27 meV, and so the Huang–Rhys factor is 24. That makes the band 0.31 eV wide at half its height in the cold, and 0.45 eV at 300 K. The two states' parabolas cross 0.29 eV up, which is the classical barrier to capture without light. Any error in HSE06's gap passes into these energies.", "At a charge of 0 the electron is loosely trapped. In our tests such ones came out up to 1.1 eV deeper than in HSE06, so that charge's energy and levels aren't settled. That charge may be the lowest in mid-gap, so the energy there isn't settled.", "These numbers aren't settled, and are only for information. The charges that came out stable are +1, 0 and −1. With the Fermi level at the valence-band top, the formation energy came out at 0.64 eV at a charge of 0. A localised carrier's energy is from an orbital of the distorted cell without it, and moves with its band edge from r²SCAN to HSE06. Counted from the valence-band top, the runs put the level (+1/0) at 1.52 eV and the level (0/−1) at 2.37 eV. In mid-gap the formation energy came out at 0.35 eV.", "With the Fermi level less than 0.88 eV above the valence-band top its energy is below zero, so it would form until it had pushed the Fermi level back.", "Only the nearest neighbours are listed, so longer bonds may be left out. HSE06 often makes so wide a gap too narrow, by a few tenths of an eV or, in the widest, by over 2 eV, so levels may lie further from one edge or both than is given, and one just inside the true gap may be missed. The edges' error also passes into the formation energies of charged states, and of those with a shallow or localised carrier."], "on_the_method": {"known_error": "Twenty donors' levels were 0.15 eV from measured ones on average, but the seven deeper than 0.1 eV were 0.4 off and the worst 1.4; formation energies were 0.5 eV off for Schottky and Frenkel pairs, nearly all in halides, and a like calculation of neutral oxygen vacancies was 0.8 eV off."}}, "run_times": {"this_property": ["Our DFT code, r²SCAN single point, 2 runs (18 atoms): 32 s (20 k-points) and 84 s (80 k-points) on 4 vCPUs (Intel Xeon).", "Our DFT code, r²SCAN single point with band energies (18 atoms, 20 k-points, bands at 48 k-points): 29 s on 16 vCPUs (Intel Xeon).", "Our DFT code, r²SCAN single point with band energies, 2 runs (18 atoms): 26 s (20 k-points, bands at 9 k-points) and 61 s (81 k-points, bands at 4 k-points) on 4 vCPUs (Intel Xeon).", "Our DFT code, HSE06 single point (18 atoms, 20 k-points): 3.3 min on 16 vCPUs (Intel Xeon).", "Our DFT code, r²SCAN DFPT Γ-point phonons, permittivity and Born charges with their ground state (18 atoms, 40 k-points, 384-point k-mesh for the field's response in a reduced basis): 40 min on 16 vCPUs (Intel Xeon).", "pydefect, finite-size charge corrections, 14 runs: 2 to 3 s each on 4 vCPUs (AMD EPYC), summing to 35 s.", "Its runs, timed or not, include those on the perfect crystal, and any on an element, but not those behind its hull of competing phases."]}}